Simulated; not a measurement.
{"formula": "Y11Rh4In9", "space_group": "Cmmm", "property": "relaxed structure and formation energy", "method": {"name": "r²SCAN", "program": "dft", "known_error": "On alloys and other crystals with few anions or none in our tests, it missed measured formation enthalpies by 0.05 eV per atom and volumes by 1.5% on average. Its competing phases and elements may have used any of our builds. Put on one zero, their energies agreed within 0.13 meV per atom in nine of ten, but about one magnetic run in fifty ended in another state."}, "notes": ["A learned potential took the relaxation's first steps, and DFT finished it. No distortion of lower symmetry was looked for, except any that an order of spins or orbitals brings, so the crystal may be unstable against one.", "The hull is built from a list of measured and predicted phases of these elements, in the same method. Most of those were relaxed by a learned potential and then loosely by DFT, which in a few left the potential's cell as it was.", "In our tests the cohesive energies of 22 transition metals missed by 0.4 eV per atom on average, and a compound carries its elements' errors in proportion.", "The states at the Fermi level are averaged over about 0.1 eV.", "A label such as Y1 counts that element's sites, in the structure's order.", "The formation energy is relative to hcp Y (ferromagnetic in r²SCAN, unlike the real metal; the moments lower that metal by about 40 meV per Y atom), fcc Rh and tetragonal In.", "Our list of phases has no other structure of this formula, so none was compared."], "structure": {"cell": {"a": 14.555, "b": 21.781, "c": 3.676}, "sites": [["Y", "2a", 0, 0, 0], ["Y", "4g", 0.3119, 0, 0], ["Y", "4i", 0, 0.1624, 0], ["Y", "4i", 0, 0.3749, 0], ["Y", "8p", 0.2464, 0.1689, 0], ["Rh", "8q", 0.154, 0.3982, 0.5], ["In", "2c", 0.5, 0, 0.5], ["In", "8q", 0.1042, 0.2643, 0.5], ["In", "8q", 0.1475, 0.0706, 0.5]], "relaxed_in": "r²SCAN", "before_relaxation": {"source": "a calculated one from the Alexandria database", "space_group": "Cmmm", "cell": {"a": 14.594, "b": 21.847, "c": 3.699}, "sites": [["Y", "2a", 0, 0, 0], ["Y", "4g", 0.3115, 0, 0], ["Y", "4i", 0, 0.1621, 0], ["Y", "4i", 0, 0.3741, 0], ["Y", "8p", 0.2466, 0.1691, 0], ["Rh", "8q", 0.1525, 0.3988, 0.5], ["In", "2c", 0.5, 0, 0.5], ["In", "8q", 0.1053, 0.2632, 0.5], ["In", "8q", 0.1463, 0.0713, 0.5]]}}, "values": {"formation_energy_eV_per_atom": -0.78, "energy_above_hull_meV_per_atom": 0, "cohesive_energy_eV_per_atom": 4.47, "band_gap_eV": 0.0, "states_at_fermi_level_per_eV_per_atom": 0.5, "unenhanced_sommerfeld_coefficient_mJ_per_K2_per_mol_of_atoms": 1.19, "density_g_per_cm3": 6.91, "volume_Å3_per_atom": 24.28, "magnetic_order": "none", "dimensions_of_bonding": 3, "is_polar": false, "nearest_neighbours_Å": {"Y–Rh": 2.76, "Rh–In": 2.97, "Y–In": 3.17}, "neighbours": {"Y1": "8 In at 3.22 Å and 4 Y (2 at 3.54 and 2 at 3.68 Å) [cuboctahedron]", "Y2 and Y4": "4 Rh at 2.92 to 2.94 Å, 6 In at 3.29 to 3.39 Å and 2 Y at 3.68 Å", "Y3": "8 In (4 at 3.26 and 4 at 3.46 Å) and 5 Y (1 at 3.54, 2 at 3.59 and 2 at 3.68 Å)", "Y5": "2 Rh at 2.76 Å (84° apart), 6 In (2 at 3.17, 2 at 3.20 and 2 at 3.46 Å) and 4 Y (1 at 3.54, 1 at 3.59 and 2 at 3.68 Å)", "Rh": "6 Y (2 at 2.76, 2 at 2.92 and 2 at 2.94 Å) and 3 In (1 at 2.97, 1 at 3.01 and 1 at 3.15 Å)", "In1": "4 Rh at 3.15 Å, 8 Y (4 at 3.29 and 4 at 3.30 Å) and 2 In at 3.68 Å", "In2 and In3": "1 Rh at 2.97 to 3.01 Å, 3 In (1 at 3.03 to 3.07 and 2 at 3.68 Å) and 8 Y at 3.17 to 3.46 Å [distorted anticuboctahedron]"}, "shortest_distances_of_other_pairs_Å": {"Rh–Rh": 3.68}, "lowest_mixture_of_other_formulas": [{"formula": "Y5Rh2In4", "space_group": "Pbam", "share_of_atoms": 0.917, "formation_energy_eV_per_atom": -0.787, "structure_is_by_analogy": true}, {"formula": "YIn", "space_group": "Cmcm", "share_of_atoms": 0.083, "formation_energy_eV_per_atom": -0.621, "structure_is_by_analogy": true}], "energy_above_that_mixture_meV_per_atom": -7}, "notes_on_the_results": {"notes": ["The YIn in the mixture lies 17 meV per atom below a measured form, which is in space group Pm-3m (COD 1539397).", "The relaxed crystal is itself among the listed phases, one from Alexandria.", "No lower state came from starting with parallel or opposed spins."]}, "run_times": {"relaxation_and_ground_state": ["The learned potential PET-MAD, first guess at the structure, which DFT may not use (24 atoms): 31 s on 4 vCPUs (Intel Xeon).", "r²SCAN single point, 7 runs (24 atoms): from 26 s (64 k-points, light settings) to 4.8 min (64 k-points, spin-polarised, light settings) on 4 vCPUs, summing to 13 min.", "r²SCAN single point, 6 runs (spin-polarised, light settings): from 22 s (24 atoms, 64 k-points) to 1.8 min (48 atoms, 40 k-points) on 16 vCPUs, summing to 4.9 min.", "r²SCAN relaxation (24 atoms, 64 k-points, 5 steps): 5 s on one H100 GPU.", "r²SCAN single point with band energies (24 atoms, 99 k-points, bands at 100 k-points): 37 s on 16 vCPUs (AMD EPYC).", "Together these used 2.4 vCPU-hours and 5 s of an H100."]}}